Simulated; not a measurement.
{"material": "amorphous Si₉₂Al₈ oxynitride with 30% N", "family": "silicate glasses and oxynitrides", "design": {"base": "Si", "second": "Al", "second_percent": 8, "third": null, "third_percent": 0, "fourth": null, "fourth_percent": 0, "nitrogen": 30}, "nominal_atomic_percent": {"Al": 2.96, "N": 18.91, "O": 44.12, "Si": 34.02}, "method": "One cell of this glass, which learned potentials quenched from the melt and DFT then relaxed. One cell's values scatter about the glass's. Springs kept the hot anions from pairing. So fast a quench leaves more disorder than a real glass has, and the composition may really crystallise or unmix. VASP then calculated the cells in r²SCAN+rVV10 at one k-point, without spin. A cell counts as relaxed if no force is over 0.15 eV/Å. A learned potential proposes how the ions follow a strain or a field, and directions in which it slides are pinned. That can leave one cell's modulus a fifth too high. The moduli are Voigt's averages, an upper bound. Neighbours are counted within 1.32 times the cation's usual distance to its three nearest anions, and their means are over the cations. The mean bond length averages each kind of bond's median. The formation energy is from the elements' crystals and molecules, whose runs had their own cutoff and k-meshes, with no correction. The electrons' responses are plain r²SCAN's. The spectrum is of independent electrons on a finer mesh, with the empty bands raised by HSE06's shift. Tauc's line is fitted where α is 30,000 to 200,000 per cm, and no gap is given where it ends well below the cells' lowest transitions. The index is at 633 nm, from ε∞ in a finite field, with that spectrum's dispersion.", "check_against_measurements": {"summary": "Against measurements on dense films and bulk glasses of oxides and oxynitrides, this method's mean error, and its root-mean-square error in a change, were: density 1% low and 5% (45 cases); Young's modulus 18% low and 21% (29 cases); index 1% high and 3% (34 cases); dielectric constant κ 3% low and 37% (76 cases); Tauc gap 13% low and 23% (31 cases, and 1 with no value). Over amorphous materials of all sorts, they were 1% high and 2% for 50 bond lengths, and 1% high and 13% for 53 coordination numbers. No formation energy or thermal conductivity was compared.", "properties": {"density": {"bar": "met", "least_change_taken_as_resolved": "12%"}, "Young's modulus": {"bar": "missed, with an error in a change of 21% (23% among films), against a bar of 11% and 64% for predicting no change", "least_change_taken_as_resolved": "26%"}, "refractive index": {"bar": "missed, with an error in a change of 4.1% among films, against a bar of 3.5% and 19% for predicting no change", "least_change_taken_as_resolved": "7%"}, "dielectric constant κ": {"bar": "missed, with an error in a change of 37% (45% among films), against a bar of 15% and 90% for predicting no change", "least_change_taken_as_resolved": "57%"}, "Tauc gap": {"bar": "missed, with an error in a change of 23%, against a bar of 9% and 39% for predicting no change", "least_change_taken_as_resolved": "26%"}, "mean bond length": {"bar": "missed, with an error in a change of 2.7% among films, against a bar of 2% and 22% for predicting no change", "least_change_taken_as_resolved": "4%"}, "mean coordination number": {"bar": "missed, with an error in a change of 13% (15% among films), against a bar of 10% and 69% for predicting no change", "least_change_taken_as_resolved": "17%"}}}, "atoms_in_the_cell": {"Al": 3, "N": 19, "O": 46, "Si": 35}, "density_g_per_cm3": 2.403, "youngs_modulus_gpa": 118.759, "mean_coordination": 4.0, "mean_bond_length_angstrom": 1.675, "formation_energy_ev_per_atom": -2.328, "bulk_modulus_gpa": 81.36, "shear_modulus_gpa": 47.25, "failures": [], "structure_from_the_learned_potential": {"cubic_cell_side_angstrom": 11.264, "positions_angstrom": {"Al": [[7.839, 5.876, 1.215], [7.536, 9.272, 0.789], [1.255, 1.203, 6.05]], "N": [[2.673, 0.793, 5.005], [3.436, 4.876, 6.696], [10.276, 3.619, 0.545], [4.171, 4.783, 2.525], [3.344, 3.147, 8.871], [6.3, 10.086, 10.781], [8.758, 3.06, 9.324], [10.598, 1.151, 10.729], [1.398, 8.653, 1.895], [3.381, 7.28, 6.921], [8.683, 2.98, 4.847], [6.153, 1.733, 4.149], [5.996, 9.111, 1.923], [7.344, 1.65, 6.771], [7.659, 4.433, 0.187], [1.8, 2.555, 7.064], [8.848, 10.304, 0.128], [1.189, 8.65, 7.601], [6.71, 4.496, 4.344]], "O": [[5.883, 6.216, 6.967], [11.013, 9.868, 3.786], [0.297, 1.171, 4.255], [8.026, 4.783, 6.803], [7.95, 3.227, 2.409], [3.392, 9.673, 6.004], [11.126, 10.377, 9.086], [1.882, 0.147, 2.391], [3.975, 5.717, 9.172], [1.844, 3.897, 1.302], [8.352, 1.688, 0.547], [8.131, 9.119, 9.082], [10.332, 7.514, 8.856], [1.691, 1.003, 9.378], [9.391, 5.627, 4.769], [6.407, 6.318, 2.517], [3.664, 10.13, 0.851], [4.748, 6.36, 4.605], [9.13, 6.067, 2.233], [2.675, 6.494, 0.891], [4.143, 4.272, 11.257], [0.426, 3.273, 9.428], [5.958, 3.734, 9.381], [9.196, 0.361, 4.809], [9.999, 0.446, 2.204], [4.022, 2.11, 2.366], [1.216, 10.566, 0.046], [8.214, 7.373, 7.203], [4.746, 2.632, 6.425], [7.973, 0.48, 9.102], [1.163, 7.893, 10.435], [5.035, 6.684, 0.504], [0.511, 11.067, 6.581], [9.71, 1.627, 7.197], [7.471, 7.486, 0.624], [0.253, 6.073, 0.829], [4.494, 10.933, 3.674], [1.401, 6.126, 8.515], [11.027, 7.243, 3.542], [7.55, 5.704, 9.11], [5.736, 0.475, 1.576], [1.996, 2.831, 3.499], [1.654, 8.335, 4.82], [5.174, 0.122, 6.128], [9.851, 9.38, 7.08], [11.142, 4.642, 2.95]], "Si": [[8.594, 3.233, 0.949], [0.044, 9.929, 7.539], [10.191, 5.895, 3.388], [7.368, 6.062, 7.549], [10.354, 2.803, 10.248], [1.74, 2.51, 8.778], [7.744, 10.423, 9.978], [1.867, 1.206, 3.615], [0.282, 4.509, 1.369], [1.314, 7.315, 0.693], [3.399, 3.235, 7.102], [5.298, 10.318, 0.862], [5.475, 5.374, 3.55], [5.104, 1.007, 2.956], [4.469, 6.177, 6.183], [3.901, 10.955, 5.212], [4.403, 4.197, 9.66], [8.805, 1.597, 5.813], [10.392, 0.091, 3.735], [2.354, 8.48, 6.316], [9.13, 8.346, 8.095], [3.953, 5.559, 0.951], [0.686, 8.548, 3.525], [5.983, 7.541, 1.453], [8.368, 1.751, 8.208], [9.481, 0.507, 0.632], [8.255, 4.591, 5.239], [2.907, 5.976, 7.949], [0.7, 7.564, 8.887], [2.102, 10.178, 1.32], [7.287, 2.952, 3.823], [7.491, 4.217, 9.788], [3.04, 3.433, 2.409], [0.55, 0.135, 10.123], [5.862, 1.559, 5.943]]}}, "structure_relaxed_by_dft": {"cubic_cell_side_angstrom": 11.26, "positions_angstrom": {"Al": [[7.845, 5.886, 1.205], [7.531, 9.288, 0.805], [1.249, 1.201, 6.04]], "N": [[2.68, 0.801, 5.0], [3.444, 4.872, 6.696], [10.271, 3.619, 0.552], [4.165, 4.79, 2.525], [3.339, 3.152, 8.865], [6.304, 10.093, 10.783], [8.756, 3.068, 9.323], [10.602, 1.159, 10.729], [1.4, 8.655, 1.899], [3.37, 7.275, 6.909], [8.684, 2.978, 4.855], [6.159, 1.72, 4.161], [5.978, 9.115, 1.911], [7.346, 1.645, 6.775], [7.646, 4.433, 0.192], [1.798, 2.553, 7.053], [8.847, 10.307, 0.137], [1.185, 8.647, 7.602], [6.711, 4.488, 4.341]], "O": [[5.876, 6.223, 6.962], [10.998, 9.866, 3.771], [0.301, 1.172, 4.258], [8.007, 4.77, 6.814], [7.939, 3.19, 2.406], [3.377, 9.669, 5.991], [11.114, 10.383, 9.078], [1.88, 0.159, 2.383], [3.976, 5.711, 9.174], [1.847, 3.891, 1.29], [8.351, 1.693, 0.522], [8.141, 9.109, 9.089], [10.33, 7.506, 8.852], [1.691, 1.002, 9.364], [9.405, 5.62, 4.798], [6.408, 6.321, 2.515], [3.654, 10.141, 0.839], [4.755, 6.372, 4.598], [9.114, 5.989, 2.255], [2.679, 6.496, 0.881], [4.156, 4.267, 11.258], [0.426, 3.271, 9.423], [5.955, 3.725, 9.37], [9.188, 0.36, 4.804], [9.995, 0.469, 2.205], [4.023, 2.113, 2.367], [1.208, 10.562, 0.042], [8.214, 7.36, 7.198], [4.741, 2.624, 6.422], [7.998, 0.478, 9.104], [1.165, 7.892, 10.429], [5.046, 6.683, 0.498], [0.514, 11.054, 6.563], [9.717, 1.627, 7.2], [7.485, 7.502, 0.635], [0.255, 6.074, 0.832], [4.496, 10.924, 3.671], [1.404, 6.116, 8.511], [11.0, 7.248, 3.518], [7.53, 5.71, 9.116], [5.735, 0.48, 1.574], [1.995, 2.84, 3.497], [1.635, 8.33, 4.82], [5.172, 0.112, 6.131], [9.843, 9.375, 7.073], [11.168, 4.642, 2.965]], "Si": [[8.585, 3.235, 0.95], [0.04, 9.927, 7.533], [10.192, 5.877, 3.404], [7.355, 6.058, 7.55], [10.352, 2.809, 10.248], [1.739, 2.512, 8.766], [7.749, 10.415, 9.979], [1.875, 1.211, 3.611], [0.28, 4.506, 1.373], [1.314, 7.318, 0.693], [3.393, 3.23, 7.093], [5.288, 10.321, 0.857], [5.48, 5.373, 3.55], [5.108, 1.007, 2.96], [4.463, 6.18, 6.174], [3.899, 10.949, 5.209], [4.403, 4.189, 9.659], [8.809, 1.596, 5.815], [10.389, 0.099, 3.732], [2.344, 8.477, 6.315], [9.126, 8.338, 8.09], [3.957, 5.561, 0.947], [0.677, 8.544, 3.52], [5.984, 7.546, 1.454], [8.37, 1.755, 8.212], [9.48, 0.513, 0.63], [8.254, 4.587, 5.248], [2.913, 5.972, 7.946], [0.704, 7.557, 8.883], [2.094, 10.18, 1.316], [7.293, 2.941, 3.827], [7.484, 4.217, 9.79], [3.038, 3.437, 2.404], [0.546, 0.141, 10.116], [5.862, 1.55, 5.95]]}}, "run_times": ["melt and quench on the learned potential PET-MAD-S 1.6 (with VASP's single points, to correct its pressure), 6 runs (100 to 103 atoms): 2,829 to 7,179 s each on 4 vCPUs (AMD EPYC, Intel Xeon).", "r²SCAN+rVV10 relaxation in VASP, 6 runs (100 to 103 atoms): 236 to 569 s each on 16 vCPUs (AMD EPYC, Intel Xeon).", "r²SCAN response to a field in VASP, 4 runs (100 atoms): 515 to 3,355 s each on 16 vCPUs (AMD EPYC, Intel Xeon).", "r²SCAN+rVV10 force constants in VASP, 4 runs (100 atoms): 388 to 927 s each on 16 vCPUs (AMD EPYC, Intel Xeon).", "r²SCAN+rVV10 elastic constants in VASP, 5 runs (100 to 103 atoms): 511 to 1,778 s each on 16 vCPUs (AMD EPYC, Intel Xeon).", "HSE06 levels in VASP, 4 runs (100 atoms): 108 to 155 s each on 16 vCPUs (AMD EPYC).", "r²SCAN optical spectrum in VASP, 4 runs (100 atoms): 356 to 507 s each on 16 vCPUs (AMD EPYC, Intel Xeon).", "r²SCAN response to a field in VASP (again, by damped steps, as the Born charges had missed their sum rule), 2 runs (100 atoms): 997 to 1,812 s each on 16 vCPUs (AMD EPYC, Intel Xeon).", "r²SCAN+rVV10 elastic constants in VASP, with no result: 1,084 s on 16 vCPUs (AMD EPYC)."]}